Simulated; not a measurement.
{"formula": "C15H14ClCuN3O6", "space_group": "P-1", "property": "relaxed structure and formation energy", "method": {"name": "r²SCAN+rVV10", "program": "dft", "known_error": "On molecular and organic crystals with hydrogen in our tests, none with a Hubbard U, it put 14 formation energies 0.1 eV per atom below their measured enthalpies, and made volumes 5% too small, on average. Its competing phases and elements may have used any of our builds. Put on one zero, their energies agreed within 0.13 meV per atom in nine of ten, but about one magnetic run in fifty ended in another state."}, "notes": ["The hull is built from a list of measured and predicted phases of these elements, in the same method. Most of those were relaxed by a learned potential and then loosely by DFT, which in a few left the potential's cell as it was.", "In our tests the cohesive energies of 22 transition metals missed by 0.4 eV per atom on average, and a compound carries its elements' errors in proportion.", "The formation energy leaves out zero-point energy, which matters with so much hydrogen, and in our tests those of compounds rich in N–H bonds lay 0.06 to 0.19 eV per atom below their measured enthalpies.", "The cohesive energy is relative to free atoms, and not to free molecules.", "An organic compound can lie far above the hull and still keep, since its bonds change only over high barriers.", "The groups are judged by their atoms' distances, and leave out bonds to metals.", "A label such as N1 counts that element's sites, in the structure's order.", "The formation energy is relative to N₂ molecules, H₂ molecules, fcc Cu, graphite, O₂ molecules and Cl₂ molecules.", "Our list of phases has no other structure of this formula, so none was compared.", "r²SCAN binds monovalent Cu in oxides too weakly against divalent Cu and the metal, by about 0.1 eV for each Cu atom in our test against measurement. So it makes Cu₂O unstable against CuO and Cu, though the real one is stable.", "Without a U, the gap in r²SCAN+rVV10 of a compound with moments on an open d shell can be several times too narrow.", "r²SCAN+rVV10 can choose the wrong magnetic order, or give one to a crystal that really has none."], "caution": "Some of these results are doubtful; see the notes after them.", "structure": {"cell": {"a": 7.171, "b": 10.492, "c": 10.961, "alpha": 102.46, "beta": 96.41, "gamma": 100.61}, "sites": [["N", "2i", 0.1397, 0.0442, 0.1409], ["N", "2i", 0.2186, 0.7557, 0.8442], ["N", "2i", 0.234, 0.6915, 0.9396], ["H", "2i", -0.0014, 0.7504, 0.0059], ["H", "2i", 0.0364, 0.8968, 0.4501], ["H", "2i", 0.0493, 0.8326, 0.6537], ["H", "2i", 0.0724, 0.4597, 0.399], ["H", "2i", 0.1313, 0.2958, 0.8308], ["H", "2i", 0.1032, 0.8015, 0.8333], ["H", "2i", 0.2733, 0.0825, 0.7682], ["H", "2i", 0.3071, 0.893, 0.3319], ["H", "2i", 0.3243, 0.4273, 0.2687], ["H", "2i", 0.2931, 0.1475, -0.0078], ["H", "2i", 0.3864, 0.2437, 0.3793], ["H", "2i", 0.4, 0.1747, 0.5817], ["H", "2i", 0.4668, 0.2228, 0.7902], ["H", "2i", 0.5006, 0.087, 0.8571], ["Cu", "2i", 0.4483, 0.606, 0.9368], ["C", "2i", 0.0328, 0.3571, 0.808], ["C", "2i", 0.0478, 0.4176, 0.7091], ["C", "2i", 0.0823, 0.5058, 0.3198], ["C", "2i", 0.1108, 0.6948, 0.017], ["C", "2i", 0.1129, 0.6273, 0.1174], ["C", "2i", 0.1632, 0.8672, 0.4885], ["C", "2i", 0.1704, 0.8302, 0.6028], ["C", "2i", 0.2251, 0.4881, 0.2469], ["C", "2i", 0.2444, 0.5464, 0.1438], ["C", "2i", 0.3162, 0.8641, 0.4212], ["C", "2i", 0.3331, 0.7887, 0.6495], ["C", "2i", 0.3459, 0.7394, 0.7645], ["C", "2i", 0.3975, 0.1468, 0.8341], ["C", "2i", 0.4789, 0.825, 0.4689], ["C", "2i", 0.4877, 0.7868, 0.5822], ["O", "2i", 0.0753, 0.9656, 0.203], ["O", "2i", 0.1176, 0.1636, 0.1657], ["O", "2i", 0.2306, 0.0081, 0.0521], ["O", "2i", 0.3379, 0.215, 0.9457], ["O", "2i", 0.3827, 0.525, 0.0748], ["O", "2i", 0.4745, 0.6771, 0.7888], ["Cl", "2i", 0.2292, 0.396, 0.6185]], "relaxed_in": "r²SCAN+rVV10", "before_relaxation": {"source": "a measured one from the Crystallography Open Database", "space_group": "P-1", "cell": {"a": 7.484, "b": 10.624, "c": 11.067, "alpha": 102.59, "beta": 95.89, "gamma": 98.47}, "sites": [["N", "2i", 0.1419, 0.0478, 0.1454], ["N", "2i", 0.219, 0.7505, 0.8411], ["N", "2i", 0.2362, 0.6882, 0.9383], ["H", "2i", 0.0262, 0.7421, 0.0039], ["H", "2i", 0.0699, 0.9009, 0.4647], ["H", "2i", 0.0798, 0.8347, 0.6508], ["H", "2i", 0.0834, 0.4699, 0.3831], ["H", "2i", 0.1041, 0.3038, 0.8273], ["H", "2i", 0.136, 0.7971, 0.8323], ["H", "2i", 0.2815, 0.0863, 0.798], ["H", "2i", 0.3101, 0.8898, 0.3511], ["H", "2i", 0.3127, 0.4378, 0.2622], ["H", "2i", 0.315, 0.1758, 0.0032], ["H", "2i", 0.4218, 0.251, 0.3908], ["H", "2i", 0.4333, 0.1833, 0.5752], ["H", "2i", 0.4419, 0.1975, 0.7938], ["H", "2i", 0.4768, 0.0908, 0.8671], ["Cu", "2i", 0.4485, 0.6037, 0.9368], ["C", "2i", 0.0193, 0.3554, 0.8097], ["C", "2i", 0.0326, 0.4142, 0.7121], ["C", "2i", 0.0922, 0.5088, 0.3159], ["C", "2i", 0.1182, 0.6937, 0.0144], ["C", "2i", 0.1213, 0.6281, 0.1156], ["C", "2i", 0.1718, 0.8698, 0.4939], ["C", "2i", 0.1772, 0.83, 0.6051], ["C", "2i", 0.23, 0.4903, 0.2432], ["C", "2i", 0.249, 0.5479, 0.1423], ["C", "2i", 0.3156, 0.8639, 0.4263], ["C", "2i", 0.3298, 0.7828, 0.648], ["C", "2i", 0.3414, 0.7324, 0.7622], ["C", "2i", 0.3902, 0.1428, 0.8444], ["C", "2i", 0.4685, 0.8194, 0.4699], ["C", "2i", 0.4753, 0.779, 0.5801], ["O", "2i", 0.072, 0.9743, 0.2042], ["O", "2i", 0.1094, 0.1621, 0.1591], ["O", "2i", 0.2465, 0.0129, 0.0697], ["O", "2i", 0.3459, 0.2231, 0.955], ["O", "2i", 0.3854, 0.5264, 0.0741], ["O", "2i", 0.4654, 0.6694, 0.7854], ["Cl", "2i", 0.208, 0.3917, 0.6215]]}}, "values": {"formation_energy_eV_per_atom": -0.214, "energy_above_hull_meV_per_atom": 374, "cohesive_energy_eV_per_atom": 4.85, "band_gap_eV": 1.4, "gap_is_direct": true, "least_direct_gap_eV": 1.4, "density_g_per_cm3": 1.83, "volume_Å3_per_atom": 9.77, "magnetic_order": "antiferromagnetic", "kind_of_order_is_decided_in_this_method": true, "net_moment_μB_per_formula_unit": 0.0, "covalent_groups_of_non_metals_per_formula_unit": {"NO3": 1, "C14H10ClN2O2": 1, "CH4O": 1}, "dimensions_of_bonding": 0, "is_polar": false, "nearest_neighbours_Å": {"H–O": 0.99, "N–H": 1.04, "H–C": 1.08, "N–O": 1.24, "C–O": 1.26, "N–C": 1.29, "C–C": 1.37, "C–Cl": 1.74, "N–Cu": 1.92}, "neighbours": {"N1": "3 O (1 at 1.24, 1 at 1.26 and 1 at 1.27 Å)", "N2": "1 H at 1.04 Å, 1 C at 1.34 Å and 1 N at 1.37 Å (C–N–N 115°)", "N3": "1 C at 1.29 Å, 1 N at 1.37 Å (C–N–N 119°) and 1 Cu at 1.92 Å", "H1, H2, H3, H4, H5, H7, H8, H9, H11, H12, H13 and H14": "1 C at 1.08 to 1.10 Å", "H6": "1 N at 1.04 Å, facing 1 O at 1.69 Å (N–H···O 162°)", "H10": "1 O at 0.99 Å, facing 1 O at 1.74 Å (O–H···O 169°)", "Cu": "1 N at 1.92 Å and 4 O (3 at 1.94 to 1.99 and 1 at 2.23 Å) [CuNO₄ square pyramid]", "C1, C3, C6, C7, C8, C10, C14 and C15": "1 H at 1.08 Å and 2 C at 1.37 to 1.41 Å (C–C–C 119 to 122°)", "C2": "2 C at 1.37 and 1.39 Å (120° apart) and 1 Cl at 1.74 Å", "C4": "1 H at 1.09 Å, 1 N at 1.29 Å and 1 C at 1.43 Å (N–C–C 123°)", "C5 and C11": "3 C at 1.40 to 1.46 Å", "C9": "1 O at 1.34 Å and 2 C at 1.40 and 1.43 Å", "C12": "1 O at 1.26 Å, 1 N at 1.34 Å and 1 C at 1.46 Å", "C13": "3 H (2 at 1.09 and 1 at 1.10 Å) and 1 O at 1.43 Å", "O1, O2 and O3": "1 N at 1.24 to 1.27 Å", "O4": "1 H at 0.99 Å, 1 C at 1.43 Å and 1 Cu at 2.23 Å (C–O–Cu 115°)", "O5": "1 C at 1.34 Å and 2 Cu at 1.95 and 1.99 Å", "O6": "1 C at 1.26 Å and 1 Cu at 1.94 Å (C–O–Cu 113°)", "Cl": "1 C at 1.74 Å"}, "shortest_distances_of_other_pairs_Å": {"Cu–Cu": 3.02}, "lowest_mixture_of_other_formulas": [{"formula": "NH4HCO3", "space_group": "Pccn", "share_of_atoms": 0.5, "formation_energy_eV_per_atom": -0.965, "structure_is_from": "the Materials Project"}, {"formula": "C", "share_of_atoms": 0.325}, {"formula": "NH4Cl", "space_group": "P-43m", "share_of_atoms": 0.15, "formation_energy_eV_per_atom": -0.706, "structure_is_from": "the Materials Project"}, {"formula": "Cu", "share_of_atoms": 0.025}], "energy_above_that_mixture_meV_per_atom": 374}, "measured": ["Measured at 293 K: a = 7.484 Å, b = 10.624 Å, c = 11.067 Å, α = 102.59°, β = 95.89° and γ = 98.47° (Jiang et al., Inorganica Chimica Acta, 2020; COD 1565688). The relaxed volume is 7.1% smaller. In the measured cell, the relaxed fractional coordinates put every atom but H within 0.21 Å of its measured place, and every H within 0.33 Å. A measured place of H is often rough, above all where it was found with X-rays, which hardly see H and put it too near the atom that it is bonded to."], "notes_on_the_results": {"notes": ["DFT reaches this structure both by itself and after a learned potential has taken the relaxation's first steps. No distortion of lower symmetry was looked for, except any that an order of spins or orbitals brings, so the crystal may be unstable against one.", "Some of its opposed spins lie within one molecule or ion, so they may only be paired there, with no long-range order.", "Its volume ends 7% smaller than in the measured structure from which it began. The calculation leaves out thermal and zero-point expansion.", "Through its 3 O, N1 shares no corner. Through its 4 O, Cu shares an edge with 1 Cu. That count leaves out C and Cl.", "The strongest bonds, judged by their lengths, form separate Cu₂C₃₀O₆N₄H₂₈Cl₂ and NO₃ groups, and the shortest contact between those is H–O at 1.69 Å. Between atoms other than H it is N–O at 2.70 Å.", "The band gap is direct, at the zone-boundary point k = (0, 0, 0.5). Here k is in the reciprocal axes of the conventional cell."]}, "run_times": {"relaxation_and_ground_state": ["The learned potential PET-MAD, first guess at the structure, which DFT may not use (80 atoms): 51 s on 4 vCPUs (AMD EPYC).", "r²SCAN+rVV10 single point, 24 runs: from 9 s (80 atoms, 12 k-points, light settings) to 56 s (160 atoms, 6 k-points, spin-polarised, light settings) on 16 vCPUs (Intel Xeon), summing to 11 min.", "r²SCAN+rVV10 relaxation, 6 runs (80 atoms, spin-polarised): from 61 s (36 k-points, 2 steps) to 3.7 min (18 k-points, 11 steps) on 16 vCPUs (Intel Xeon), summing to 13 min.", "r²SCAN+rVV10 single point with band energies, 2 runs (80 atoms, 60 k-points, spin-polarised): 3.2 min (bands at 32 k-points) and 5.6 min (bands at 84 k-points) on 16 vCPUs (Intel Xeon).", "Together these used 8.9 vCPU-hours."]}}